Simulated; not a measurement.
{"formula": "Tb3Al2", "space_group": "P4_2/mnm", "property": "phonon-limited electrical resistivity", "method": {"name": "An attempt at harmonic phonons and their coupling to each spin's electrons by linear response in PBEsol, without spin–orbit coupling", "program": "our DFT code", "known_error": "It leaves out magnons and disorder of the spins, and in our tests it gave 0.24 to 0.79 times the measured resistivities of seven magnets that are ordered at 300 K, and Fe's current a polarisation of 21%, against 77% measured in a film (arXiv:2412.20531), but no crystal in those tests has 4f moments."}, "notes": ["It's in PBEsol since we don't run r²SCAN's linear response on magnets.", "The remaining notes are on the crystal's structure and ground state.", "Tb is calculated as trivalent, with its 4f electrons held in the core, so their moment and levels are left out. Its PAW file is pslibrary's, regenerated with an added f projector that was set by agreement with VASP."], "caution": "The crystal's structure or ground state is in some doubt; see the notes after the results.", "structure": {"cell": {"a": 8.259, "c": 7.63}, "sites": [["Tb", "4d", 0, 0.5, 0.25], ["Tb", "4f", 0.1507, 0.1507, 0], ["Tb", "4g", 0.2975, 0.7025, 0], ["Al", "8j", 0.382, 0.382, 0.1936]], "relaxed_in": "r²SCAN", "starting_structure": "a calculated one from the Materials Project"}, "values": {"resistivity_300K_microohm_cm": null}, "measured": ["The measured Curie temperature is 203 K, by magnetisation measurements, on a levitation-melted sample (Barbara et al., Journal of Applied Physics, 1968). The calculation holds the 4f electrons of Tb in the core, and so leaves out their moments."], "ground_state": {"method": "r²SCAN", "program": "our DFT code", "energy_above_hull_meV_per_atom": 18, "magnetic_order_without_4f_moments": "antiferromagnetic"}, "notes_on_the_results": {"notes": ["No value is given. PBEsol loses its moments, so the response would be of another state than the ground state's. Either state may be the real one.", "The remaining notes are on the crystal's structure and ground state.", "Only some starts reach its moments, and DFT often gives such a metal moments that the real one lacks, so this one's may not be real. In the real crystal, ordered 4f spins can induce such weak moments, and set their order."]}, "run_times": {"this_property": ["Our DFT code, PBEsol single point (20 atoms, 3×3×3 k-mesh, spin-polarised): 80 s on 4 vCPUs (Intel Xeon).", "Our DFT code, PBEsol relaxation, 3 runs (20 atoms): from 15 s (200 k-points, 3 steps) to 54 s (200 k-points, spin-polarised, 2 steps) on 16 vCPUs (AMD EPYC), summing to 1.8 min.", "Together these used 35 vCPU-minutes."]}}